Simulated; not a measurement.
{"formula": "Rb2TiF8", "space_group": "C2/m", "property": "effective masses", "method": {"name": "r²SCAN without spin–orbit coupling or phonons, as the bare bands' conductivity masses, averaged over each edge's carriers at 300 K", "program": "The DFT code and BoltzTraP2 26.3.1"}, "notes": ["A carrier's mass is the harmonic mean over directions.", "The distance to the next band is the least at one k-point, among the states within 0.1 eV of the edge.", "A density-of-states mass gives the effective density of states at 300 K, and can lie under the conductivity mass where a band isn't parabolic.", "Values are capped at 50 mₑ. A heavier mass is only rough, and the interpolation's noise can make it far too light.", "Coordinates of k are in the reciprocal axes of the conventional cell.", "The remaining notes are on the crystal's structure and ground state.", "The gap of a halide in r²SCAN is typically 25 to 35% too narrow, by our tests."], "caution": "Some of these results are doubtful; see the notes after them.", "structure": {"cell": {"a": 10.697, "b": 5.847, "c": 7.136, "beta": 117.84}, "sites": [["Rb", "4i", 0.2464, 0, 0.7347], ["Ti", "2a", 0, 0, 0], ["F", "4i", 0.1523, 0, 0.2788], ["F", "4i", 0.4785, 0, 0.3902], ["F", "8j", 0.0899, 0.225, 0.9213]], "relaxed_in": "r²SCAN", "starting_structure": "a calculated one from the Alexandria database"}, "values": {"electron_mass_mₑ": 44, "electron_masses_by_direction_mₑ": {"along c": 26, "along b": 35, "normal to the bc plane": "over 50"}, "electron_density_of_states_mass_mₑ": 24, "effective_density_of_conduction_states_at_300_K_per_cm3": 2.9e+21, "conduction_bottom_at": "zone-boundary point k = (0, 0, 0.5)", "distance_to_the_next_conduction_band_eV": 2.08, "hole_mass_mₑ": 11, "hole_masses_by_direction_mₑ": {"along a": 7.7, "along b": 8.5, "normal to the ab plane": 43}, "hole_density_of_states_mass_mₑ": 11, "effective_density_of_valence_states_at_300_K_per_cm3": 8.9e+20, "valence_top_at": "zone-boundary point k = (1, 0, 0)", "distance_to_the_next_valence_band_eV": 0.01}, "ground_state": {"method": "r²SCAN", "program": "dft", "energy_above_hull_meV_per_atom": 41, "magnetic_order": "none"}, "notes_on_the_results": {"notes": ["Electrons, whose edge lies at the zone-boundary point k = (0, 0, 0.5): 25.8 mₑ along c, 35.1 along b and 950 normal to the bc plane, with a harmonic mean of 43.9. Their density-of-states mass, with all bands and valleys, is 23.9 mₑ. At the edge's own wavevector, the next band lies 2.17 eV higher. Among the states within 0.1 eV of the edge, that vertical distance falls to about 2.08 eV."], "on_the_method": {"known_error": "We have no test on bands as narrow as its electrons' and holes', whose masses depend strongly on the functional, and whose real carriers often hop as small polarons."}}, "run_times": {"this_property": ["r²SCAN single point with band energies (11 atoms, 48 k-points, bands at 86 k-points): 14 s on 4 vCPUs (Intel Xeon).", "r²SCAN single point with band energies, 3 runs (11 atoms, 48 k-points): from 7 s (bands at 176 k-points) to 13 s (bands at 320 k-points) on 16 vCPUs (Intel Xeon), summing to 32 s.", "BoltzTraP2, band interpolation and Boltzmann transport (11 atoms, 7 bands, 222 irreducible k-points): 4 s on 4 vCPUs (AMD EPYC).", "Together these used 9.7 vCPU-minutes."]}}